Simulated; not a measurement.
{"formula": "Ba2InNbO6", "space_group": "Fm-3m", "property": "dielectric response", "method": {"name": "r²SCAN perturbation theory, at 0 K", "program": "dft", "known_error": "In our tests against measurements, in r²SCAN, electronic permittivities under 5, in transition metals' compounds, were typically 10% off (4 crystals), and static ones from 20 to 40 were 16% off (20, mostly measured at room temperature)."}, "notes": ["The indices and the reflectance, at normal incidence, hold well below the gap and above the vibrations, and the polarisability is by Clausius and Mossotti's relation.", "Tensors have x along a and y in the plane of a and b, and a Born tensor is that of the atom at its site's listed position, with a row for each direction of the field.", "The listed frequencies are harmonic, at Γ and transverse, with each degenerate set given once. Stability away from Γ wasn't calculated.", "The remaining notes are on the crystal's structure and ground state.", "In a wide-gap oxide of Ti, V, Nb, Ta, Mo or W, the gap in r²SCAN is typically 0 to 15% below the measured edge of absorption, by our tests."], "values": {"static_permittivity": 29.0, "electronic_permittivity": 4.53, "ionic_permittivity": 24.5, "refractive_index": 2.13, "principal_refractive_indices": [2.129, 2.129, 2.129], "birefringence": 0.0, "reflectance_below_the_gap": 0.13, "electronic_polarisability_Å3_per_formula_unit": 18.5, "static_permittivity_tensor": [[29.0, 0, 0], [0, 29.0, 0], [0, 0, 29.0]], "electronic_permittivity_tensor": [[4.53, 0, 0], [0, 4.53, 0], [0, 0, 4.53]], "born_charges_e": [{"site": "Ba", "mean": 2.76}, {"site": "In", "mean": 4.22}, {"site": "Nb", "mean": 6.66}, {"site": "O", "mean": -2.73, "tensor": [[-4.27, 0, 0], [0, -1.96, 0], [0, 0, -1.96]]}], "infrared_active_frequencies_cm-1": [118, 213, 304, 560], "permittivity_that_each_adds": [9.77, 10.3, 2.85, 1.61], "other_optical_frequencies_cm-1": [65, 108, 226, 383, 519, 797], "highest_polar_longitudinal_frequency_cm-1": 712}, "measured": ["Measured on Ba(In0.5Nb0.5)O3 (alloy): static permittivity 39 (ceramic, microwave frequency)."], "structure": {"cell": {"a": 8.307}, "sites": [["Ba", "8c", 0.25, 0.25, 0.25], ["In", "4a", 0, 0, 0], ["Nb", "4b", 0.5, 0.5, 0.5], ["O", "24e", 0.2603, 0, 0]], "relaxed_in": "r²SCAN", "starting_structure": "a calculated one from the Materials Project"}, "ground_state": {"method": "r²SCAN", "program": "dft", "energy_above_hull_meV_per_atom": 0, "magnetic_order": "none"}, "notes_on_the_results": {"notes": ["Of the 24.5 that the ions add to the mean permittivity, 10.3 comes from the vibration at 213 cm⁻¹ (kinetic energy 54% In and 45% O), 9.77 from that at 118 cm⁻¹ (52% Ba, 23% O, 15% In and 10% Nb) and 2.85 from that at 304 cm⁻¹ (70% Nb, 18% O and 11% In). The polar vibrations' mean frequency, weighted by what each adds and taken over inverse squares, is 160 cm⁻¹.", "The lowest optical vibration's kinetic energy is 100% O, and the highest one's 100% O.", "The structure's symmetry forbids piezoelectricity."]}, "run_times": {"this_property": ["r²SCAN DFPT Γ-point phonons, permittivity and Born charges with their ground state (10 atoms, 4×4×4 k-mesh, 4×4×4 k-mesh for the density and further k-points of its own for the field's response): 39 s on 4 vCPUs (AMD EPYC)."]}}